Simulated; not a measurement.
{"formula": "C6H12MnN8O2", "space_group": "C2/c", "property": "lattice thermal conductivity", "of": {"temperature_K": 600}, "method": {"name": "the phonons' Boltzmann equation with three-phonon, four-phonon and isotope scattering but none by spins, and wave-like tunnelling between branches, on forces from r²SCAN+rVV10", "program": "The DFT code, phono3py 4.13 and FourPhonon 1.3, with our own scripts for the force constants", "known_error": "In our tests near 300 K, some in PBEsol, crystals that were too anharmonic for this method or had imaginary modes came out at 0.3 to 4 times the measured value."}, "notes": ["The forces are those of the antiferromagnetic state that was calculated, at 0 K. Heat that the spins carry is left out, and so is their scattering of phonons. That scattering would lower the lattice's part, above all where the spins are disordered. In our test at 300 K, MnF₂, MnO and MnTe, and NiO and Fe₂O₃ with a U, came out at 0.7 to 1.4 times their measured conductivities, but Cr₂O₃ at 3.4 times.", "An element's sites are numbered in the order in which the structure lists them.", "Wavevectors q are in the reciprocal axes of the conventional cell.", "The remaining notes are on the crystal's structure and ground state.", "r²SCAN makes azides too stable beside N₂. So an azide can seem stable though the real one would release energy by giving off N₂.", "Without a U, the gap in r²SCAN+rVV10 of a compound with moments on an open d shell can be several times too narrow.", "r²SCAN+rVV10 can choose the wrong magnetic order, or give one to a crystal that really has none."], "caution": "Some of these results are doubtful; see the notes after them.", "values": {"conductivity_W_per_m_K": null}, "structure": {"cell": {"a": 20.08, "b": 7.635, "c": 7.156, "beta": 92.66}, "sites": [["Mn", "4c", 0.25, 0.25, 0], ["C", "8f", 0.0315, 0.1973, 0.7932], ["C", "8f", 0.0325, 0.1036, 0.2922], ["C", "8f", 0.0693, 0.2695, 0.3323], ["O", "8f", 0.1757, 0.064, 0.0626], ["N", "8f", 0.0629, 0.0472, 0.835], ["N", "8f", 0.1824, 0.4668, 0.0641], ["N", "8f", 0.1964, 0.4001, 0.6365], ["N", "8f", 0.2093, 0.265, 0.7097], ["H", "8f", 0.0387, 0.364, 0.4045], ["H", "8f", 0.0582, 0.3175, 0.8293], ["H", "8f", 0.0846, 0.3307, 0.2026], ["H", "8f", 0.1147, 0.2439, 0.4165], ["H", "8f", 0.1368, 0.0513, 0.9727], ["H", "8f", 0.1875, 0.0532, 0.6102]], "relaxed_in": "r²SCAN+rVV10", "starting_structure": "a measured one from the Crystallography Open Database"}, "ground_state": {"method": "r²SCAN+rVV10", "program": "dft", "energy_above_hull_meV_per_atom": 247, "magnetic_order": "antiferromagnetic"}, "notes_on_the_results": {"notes": ["The conductivity isn't settled, since at 600 K the calculated widths of its phonons are on average 77.3% of their frequencies, counting none as over 100%, and we trust this perturbation theory only up to 8%. Without four-phonon scattering, whose calculated rates are unsure once they are so high, the mean width would be 13.1%. The fitted force constants give no imaginary phonon.", "The mesh of phonons is too coarse for it. Much of the heat would pass by tunnelling between modes, which this method overestimates in a crystal of weakly bound layers, chains or molecules. The solution itself came to 3.36 W/(m K), as a mean over directions. That and the figures below may be far off, and count as no values. In our tests, crystals that were too anharmonic mostly came out at 0.4 to 0.9 times their measured conductivities, but CuI at 4 times. The force constants were fitted to the forces in 70 randomly displaced supercells, with Born charges found by perturbation theory with PBEsol+U, on the crystal as relaxed in that, with a U of 3.9 eV on Mn.", "By direction, the solution came to 2.81 W/(m K) along a, 4.89 along b and 2.28 along c, and its principal values are 1.52, 3.66 and 4.89. The lowest lies 37° from c. The lowest isn't settled, since much of it is tunnelling between modes, which this method overestimates across weakly bound layers or chains.", "The heat capacity is 2.84 MJ/(m³ K). In displacements as large as classical thermal motion's, the cubic forces are 22% of the harmonic ones. The strongest bonds set that figure, which says little of a loosely held atom. Over all the modes, most of which carry little heat, the phonons' widths are on average 77.3% of their frequencies, and would be 13.1% without four-phonon scattering. Four-phonon collisions make 81% of the scattering of those that carry the heat.", "Half of the heat is carried by phonons below 288 cm⁻¹, and nine tenths below 2158, in a spectrum that reaches 3374 and whose widest gap runs from 2175 to 3012. Half is carried by free paths of over 0.04 nm, in modes that hold 0.99% of the heat capacity. Half is carried by phonons that are faster than 1.1 km/s, and half by those that live longer than 0.08 ps. These medians follow whichever modes still carry the heat, so more scattering can raise them.", "By frequency, in steps of 500 cm⁻¹ from zero, the shares of the heat are 67, 16, 2, 0 and 15%. By branch, counted from the lowest at each wavevector, the first 6 carry 3, 30, 2, 0, 0 and 0%, and the other 168 together 64%.", "These are the 8 modes with the largest shares of the heat on this mesh of 90 wavevectors, each with its number of equivalent wavevectors, its frequency, speed and lifetime, and their joint share: branch 2 at q = (2/3, 0, −1/5), ×2, 29 cm⁻¹, 3.0 km/s, 0.18 ps, 17.6%; branch 2 at q = (1/3, 0, −1/5), ×2, 16 cm⁻¹, 1.3 km/s, 0.28 ps, 5.8%; branch 150 at q = (1/3, 1/3, 1/5), ×4, 2165 cm⁻¹, 1.1 km/s, 1.4 ps, 5.6%; branch 150 at q = (0, 1/3, 1/5), ×4, 2167 cm⁻¹, 1.4 km/s, 0.55 ps, 3.1%; branch 2 at q = (0, 0, 1/5), ×2, 23 cm⁻¹, 2.6 km/s, 0.02 ps, 2.4%; branch 1 at q = (1/3, 1/3, 0), ×4, 28 cm⁻¹, 1.7 km/s, 0.01 ps, 1.2%; branch 2 at q = (1/3, 1/3, 0), ×4, 32 cm⁻¹, 1.8 km/s, 0.01 ps, 1.1%; branch 49 at q = (2/3, 1/3, 0), ×4, 278 cm⁻¹, 1.2 km/s, 0.03 ps, 0.9%. The modes nearest Γ also stand for the longer waves that the mesh misses, so their shares, and those of the lowest frequencies, depend on the mesh. The four-phonon rates are sampled at random, so the lifetime and share of a mode that is scattered mostly that way can be far off.", "It would be 3% higher without four-phonon scattering, the same with one isotope of each element, and the same by relaxation times, which treat every collision as resisting the flow. Tunnelling between modes gives 100% of it, or 3.4 W/(m K), which is left out of the shares of the heat above. In grains of 100 nm, whose walls scatter every phonon, it is 3.36 W/(m K), or 100% as much. That includes 3.4 W/(m K) of tunnelling, which was calculated again with the walls' scattering added to the modes' widths. Of the heat in those grains, tunnelling aside, half is carried below 288 cm⁻¹ and nine tenths below 2158, and the lowest three branches carry 35%. Tunnelling isn't calculated again for the mean values without four-phonon scattering and with one isotope of each element, but is held at 3.4 W/(m K).", "By the fitted force constants, the lowest optical mode at Γ is 50 cm⁻¹, with 43% of its kinetic energy on C (25% on C1 and 16% on C3), 32% on N (12% on N1), 13% on H and 12% on O; and the lowest mode of the waves that double the cell, at the zone-boundary point q = (1, 0, 0), is 15 cm⁻¹, moving the atoms mostly along b, with 40% of its kinetic energy on N (13% on N4 and 12% on N2), 26% on Mn, 15% on O and 13% on C. Under 40 cm⁻¹ the fit can be off by tens of cm⁻¹, and can hide a weak instability. A mode can be low because its atoms are heavy, so these shares needn't show which atom is held most loosely.", "At 600 K its phonons are strongly damped. Heat then also shifts their frequencies, which is left out, and can change the value by a third or more. The widths and the four-phonon share may be too high, and the conductivity too low, since the crystal has stiff bonds, with phonons up to 3374 cm⁻¹, and where such bonds swing, as in a molecular ion, this method can overstate four-phonon scattering. Hydrogen's zero-point motion is large, and its effect on the force constants is left out. In our test, r²SCAN gave LiH 1.5 times its measured conductivity, and NaH 3 times a pressed pellet's.", "In its harmonic spectrum, by frozen waves, a mode at Γ or on the zone's boundary is too soft, beside the calculation's noise, to be sure of its frequency or that it's real.", "The remaining notes are on the crystal's structure and ground state.", "Its volume ends 7% smaller than in the measured structure from which it began. The calculation leaves out thermal and zero-point expansion."]}, "run_times": {"this_property": ["Drawing of randomly displaced supercells: 9 s on 4 vCPUs (AMD EPYC).", "r²SCAN+rVV10 single point, 74 runs (spin-polarised): from 16 s (174 atoms, 4 k-points) to 3.1 min (290 atoms, 12 k-points) on 16 vCPUs, summing to 65 min.", "PBEsol+U single point (58 atoms, 24 k-points, spin-polarised): 13 s on 16 vCPUs (AMD EPYC).", "PBEsol+U relaxation, 3 runs (58 atoms, spin-polarised): from 13 s (15 k-points, 2 steps) to 76 s (24 k-points, 15 steps) on 16 vCPUs (AMD EPYC), summing to 2.0 min.", "PBEsol+U single point with band energies, 2 runs (58 atoms, 75 k-points, spin-polarised): 66 s (bands at 101 k-points) and 77 s (bands at 83 k-points) on 16 vCPUs (AMD EPYC).", "PBEsol+U DFPT permittivity and Born charges with their ground state (58 atoms, 36 k-points, further k-points of its own for the field's response, spin-polarised): 3.4 min on 16 vCPUs (AMD EPYC).", "phono3py and FourPhonon, phonon Boltzmann transport with three-phonon scattering and randomly sampled four-phonon processes, after a fit of force constants to given forces (58 atoms, 90 three-phonon q-points): 38 min on 32 vCPUs (AMD EPYC).", "Together these used 40 vCPU-hours."]}}